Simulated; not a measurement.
{"formula": "Sc3Ag2Sn4", "space_group": "C2/m", "property": "orbital make-up of the electronic states", "method": {"name": "r²SCAN, with Löwdin's projections of the states", "program": "our DFT code", "known_error": "In our tests on 61 crystals, our DFT code and VASP agreed within 0.05 eV on a centre and 1 point on a share nine times in ten, but another choice of orbitals often changes a share by 10 to 60% of itself, and typically moves a centre by 0.1 eV, or by 0.3 for an early metal's d and 0.7 for a metal's p."}, "notes": ["Our DFT code projects the states on free atoms' orbitals, made orthogonal by Löwdin's method, and our own script averages over energy, so counts and shares are approximate.", "A shell's centre is the mean energy of the middle 80% of its filled states, over all its element's atoms, and its marks are the means around their 10% and 90% points. Its count includes its share of the bonds, so a formally empty shell has one too.", "Energies are from the Fermi level, and states are counted down to −12 eV, or −17 for Sc 3d, Sn 5s and Sn 5p. A shell may have gaps between its marks, so its centre is a mean and needn't be a level. Weight in a distant band can pull a mark far out, and the centre too.", "Densities of states are of both spins, and are converged to about 5%, except beside narrow peaks and in dips. Those at the Fermi level are averaged over about 0.1 eV, so beside a steep edge they take in its tail.", "The rest of the states lies in shells that aren't named, such as most elements' outer s, or in no orbital, as between the atoms. Most metals' empty p shells aren't projected on, so their neighbours' counts and shares take in part of that weight.", "The d shell of Sc is wide enough to take in part of the neighbours' states, so its weight in the filled states and at the Fermi level can be too high.", "These states are calculated without spin–orbit coupling, which would split Sn 5p."], "values": {"filled_shells": {"Sc 3d": {"electrons_per_atom": 1.8, "centre_eV": -1.64, "lower_mark_eV": -5.5, "upper_mark_eV": -0.3}, "Ag 4d": {"electrons_per_atom": 9.8, "centre_eV": -5.13, "lower_mark_eV": -5.9, "upper_mark_eV": -4.2}, "Sn 5s": {"electrons_per_atom": 1.5, "centre_eV": -7.34, "lower_mark_eV": -9.2, "upper_mark_eV": -3.2}, "Sn 5p": {"electrons_per_atom": 3.1, "centre_eV": -2.41, "lower_mark_eV": -5.9, "upper_mark_eV": -0.6}}, "states_at_the_fermi_level_per_eV_per_atom": 0.43, "mean_states_per_eV_per_atom_in_ranges_from_the_fermi_level": {"−1.5 to 0 eV": 0.62, "−0.3 to 0 eV": 0.46, "0 to 0.3 eV": 0.48, "0 to 1.5 eV": 0.59}, "shares_at_the_fermi_level_percent": {"Sc 3d": 50, "Sn 5p": 36, "Sn 5s": 3, "Ag 4d": 3, "the rest": 9}, "states_at_the_fermi_level_per_eV_per_atom_of_its_element": {"Sc 3d": 0.64, "Ag 4d": 0.05, "Sn 5s": 0.026, "Sn 5p": 0.34}}, "structure": {"cell": {"a": 15.882, "b": 4.312, "c": 6.603, "beta": 114.84}, "sites": [["Sc", "2a", 0, 0, 0], ["Sc", "4i", 0.1221, 0, 0.6095], ["Ag", "4i", 0.3131, 0, 0.0221], ["Sn", "4i", 0.2138, 0, 0.2961], ["Sn", "4i", 0.497, 0, 0.71]], "relaxed_in": "r²SCAN", "starting_structure": "a calculated one from the Alexandria database"}, "ground_state": {"method": "r²SCAN", "program": "our DFT code", "energy_above_hull_meV_per_atom": 83, "magnetic_order": "none"}, "notes_on_the_results": {"notes": ["Within 1.5 eV of the Fermi level the density of states, per eV and atom and averaged over about 0.1 eV, is highest (1.15) at the upper end of that range. Within 1.5 eV of the Fermi level it is lowest (0.35) at +0.60 eV."]}, "run_times": {"this_property": ["Our DFT code, r²SCAN single point with density of states (9 atoms, 486 k-points, 2,816-point k-mesh for the density of states): 41 s on 16 vCPUs (AMD EPYC)."]}}